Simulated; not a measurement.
{"formula": "LaAlO3", "space_group": "Imma", "property": "infrared spectrum", "method": {"name": "r²SCAN, from the harmonic vibrations at Γ and the Born charges", "program": "dft", "known_error": "In our tests of r²SCAN on 200 measured infrared and Raman lines of 41 crystals, half of the frequencies were within 1.6% and nine in ten within 7%, soft ones worst, but no intensity was compared with a measurement."}, "notes": ["By symmetry, the optical modes are 3Ag + 2B1g + 3B2g + 4B3g, seen in Raman spectra alone; 5B1u + 4B2u + 4B3u, seen in infrared spectra alone; and 2Au, seen in neither.", "Only a few kinds of bond are examined in naming a mode's motion, so it may also stretch others.", "The lines are at their harmonic, transverse frequencies. Stability away from Γ wasn't calculated. Intensities are areas, averaged over directions and for a mole of the formula as it's written. A relative one has the largest as 100, and is null where symmetry forbids the line. Brackets give the direction of the field that is absorbed. Only the main shares of the kinetic energy are given.", "The remaining notes are on the crystal's structure and ground state.", "The gap in r²SCAN is typically 20 to 30% too narrow, by our tests."], "caution": "Some of these results are doubtful; see the notes after them.", "values": {"infrared_active_lines": 13, "strongest_line_cm-1": 426, "its_intensity_km_per_mol": 884, "total_intensity_km_per_mol": 4661, "highest_polar_longitudinal_frequency_cm-1": 730, "lines": [{"frequency_cm-1": 15, "symmetry": "B1g", "relative_intensity": null, "raman_active": true, "kinetic_energy": "O 100%"}, {"frequency_cm-1": 45, "symmetry": "B2g", "relative_intensity": null, "raman_active": true, "kinetic_energy": "O 99%"}, {"frequency_cm-1": 140, "symmetry": "Ag", "relative_intensity": null, "raman_active": true, "kinetic_energy": "La 52%, O 48%"}, {"frequency_cm-1": 143, "symmetry": "B2g", "relative_intensity": null, "raman_active": true, "kinetic_energy": "La 99%"}, {"frequency_cm-1": 144, "symmetry": "B3g", "relative_intensity": null, "raman_active": true, "kinetic_energy": "La 100%"}, {"frequency_cm-1": 161, "symmetry": "Ag", "relative_intensity": null, "raman_active": true, "kinetic_energy": "O 52%, La 48%"}, {"frequency_cm-1": 168, "symmetry": "B3u (∥ a)", "relative_intensity": 67, "raman_active": false, "kinetic_energy": "O 53%, La 34%"}, {"frequency_cm-1": 173, "symmetry": "B2u (∥ b)", "relative_intensity": 64, "raman_active": false, "kinetic_energy": "O 52%, La 34%"}, {"frequency_cm-1": 182, "symmetry": "B1u (∥ c)", "relative_intensity": 67, "raman_active": false, "kinetic_energy": "O 51%, La 34%"}, {"frequency_cm-1": 302, "symmetry": "B3u (∥ a)", "relative_intensity": 0, "raman_active": false, "kinetic_energy": "O 100%"}, {"frequency_cm-1": 314, "symmetry": "Au", "relative_intensity": null, "raman_active": false, "kinetic_energy": "O 99%"}, {"frequency_cm-1": 341, "symmetry": "B1u (∥ c)", "relative_intensity": 0, "raman_active": false, "kinetic_energy": "O 99%"}, {"frequency_cm-1": 423, "symmetry": "B3u (∥ a)", "relative_intensity": 91, "raman_active": false, "kinetic_energy": "Al 67%, O 32%"}, {"frequency_cm-1": 424, "symmetry": "B2u (∥ b)", "relative_intensity": 93, "raman_active": false, "kinetic_energy": "Al 67%, O 32%"}, {"frequency_cm-1": 426, "symmetry": "B1u (∥ c)", "relative_intensity": 100, "raman_active": false, "kinetic_energy": "Al 66%, O 33%"}, {"frequency_cm-1": 464, "symmetry": "B1g", "relative_intensity": null, "raman_active": true, "kinetic_energy": "O 100%", "motion": "stretches Al–O"}, {"frequency_cm-1": 465, "symmetry": "B3g", "relative_intensity": null, "raman_active": true, "kinetic_energy": "O 100%", "motion": "stretches Al–O"}, {"frequency_cm-1": 470, "symmetry": "B2g", "relative_intensity": null, "raman_active": true, "kinetic_energy": "O 100%"}, {"frequency_cm-1": 477, "symmetry": "B3g", "relative_intensity": null, "raman_active": true, "kinetic_energy": "O 100%"}, {"frequency_cm-1": 483, "symmetry": "Ag", "relative_intensity": null, "raman_active": true, "kinetic_energy": "O 100%"}, {"frequency_cm-1": 491, "symmetry": "B2u (∥ b)", "relative_intensity": 0, "raman_active": false, "kinetic_energy": "Al 100%", "motion": "stretches Al–O"}, {"frequency_cm-1": 492, "symmetry": "B1u (∥ c)", "relative_intensity": 0, "raman_active": false, "kinetic_energy": "Al 99%", "motion": "stretches Al–O"}, {"frequency_cm-1": 494, "symmetry": "Au", "relative_intensity": null, "raman_active": false, "kinetic_energy": "Al 99%", "motion": "stretches Al–O"}, {"frequency_cm-1": 641, "symmetry": "B3u (∥ a)", "relative_intensity": 16, "raman_active": false, "kinetic_energy": "O 93%", "motion": "stretches Al–O"}, {"frequency_cm-1": 645, "symmetry": "B2u (∥ b)", "relative_intensity": 15, "raman_active": false, "kinetic_energy": "O 93%", "motion": "stretches Al–O"}, {"frequency_cm-1": 652, "symmetry": "B1u (∥ c)", "relative_intensity": 13, "raman_active": false, "kinetic_energy": "O 93%", "motion": "stretches Al–O"}, {"frequency_cm-1": 767, "symmetry": "B3g", "relative_intensity": null, "raman_active": true, "kinetic_energy": "O 100%", "motion": "stretches Al–O"}]}, "structure": {"cell": {"a": 5.36, "b": 7.572, "c": 5.374}, "sites": [["La", "4e", 0, 0.25, 0.4993], ["Al", "4a", 0, 0, 0], ["O", "4e", 0, 0.25, 0.9641], ["O", "8g", 0.25, 0.0183, 0.25]], "relaxed_in": "r²SCAN", "starting_structure": "a calculated one from the Materials Project"}, "ground_state": {"method": "r²SCAN", "program": "dft", "energy_above_hull_meV_per_atom": 0, "magnetic_order": "none"}, "notes_on_the_results": {"notes": ["The second strongest line, at 424 cm⁻¹, is 93% as strong as the strongest, so a small error could make them change places.", "The Born charges, as means over directions and each element's atoms, are 4.41 for La, 2.95 for Al and −2.45 for O.", "The lowest vibration at Γ, at 15 cm⁻¹, is too near zero to tell whether the crystal would distort."]}, "run_times": {"this_property": ["r²SCAN DFPT Γ-point phonons, permittivity and Born charges with their ground state (10 atoms, 72 k-points, further k-points of its own for the field's response): 11 s on 16 vCPUs (AMD EPYC)."]}}